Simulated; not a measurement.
{"formula": "Ba2Ir2In", "space_group": "C2/c", "property": "relaxed structure and formation energy", "method": {"name": "r²SCAN", "program": "our DFT code", "known_error": "On alloys and other crystals with few anions or none in our tests, it missed measured formation enthalpies by 0.05 eV per atom and volumes by 1.5% on average. Its competing phases and elements may have used one too. Put on one zero, their energies agreed within 0.13 meV per atom in nine of ten, but about one magnetic run in fifty ended in another state."}, "notes": ["A learned potential took the relaxation's first steps, and DFT finished it. No distortion of lower symmetry was looked for, except any that an order of spins or orbitals brings, so the crystal may be unstable against one.", "The values with spin–orbit coupling rest on a further run, with no atom moved. All the others leave it out. In our tests on six compounds, our DFT code and VASP differed by 0.01 eV per atom on average in the coupling's effect on the formation energy.", "The hull is built from a list of measured and predicted phases of these elements, in the same method. Most of those were relaxed by a learned potential and then loosely by DFT, which in a few left the potential's cell as it was.", "In our tests the cohesive energies of 22 transition metals missed by 0.4 eV per atom on average, and a compound carries its elements' errors in proportion.", "The states at the Fermi level are averaged over about 0.1 eV.", "The formation energy is relative to bcc Ba, fcc Ir and tetragonal In.", "Our list of phases has no other structure of this formula, so none was compared."], "structure": {"cell": {"a": 10.559, "b": 6.42, "c": 8.214, "beta": 102.41}, "sites": [["Ba", "8f", 0.1463, 0.1369, 0.1412], ["Ir", "8f", 0.1476, 0.343, 0.5099], ["In", "4e", 0, 0.5853, 0.25]], "relaxed_in": "r²SCAN", "before_relaxation": {"source": "a calculated one from the Alexandria database", "space_group": "C2/c", "cell": {"a": 10.674, "b": 6.452, "c": 8.298, "beta": 102.23}, "sites": [["Ba", "8f", 0.1463, 0.1379, 0.1417], ["Ir", "8f", 0.1476, 0.3444, 0.5089], ["In", "4e", 0, 0.5869, 0.25]]}}, "values": {"formation_energy_eV_per_atom": -0.369, "energy_above_hull_meV_per_atom": 80, "cohesive_energy_eV_per_atom": 4.51, "band_gap_eV": 0.0, "states_at_fermi_level_per_eV_per_atom": 0.47, "unenhanced_sommerfeld_coefficient_mJ_per_K2_per_mol_of_atoms": 1.11, "density_g_per_cm3": 9.45, "volume_Å3_per_atom": 27.19, "magnetic_order": "none", "formation_energy_with_spin_orbit_eV_per_atom": -0.351, "band_gap_with_spin_orbit_eV": 0.0, "states_at_fermi_level_with_spin_orbit_per_eV_per_atom": 0.5, "dimensions_of_bonding": 3, "is_polar": false, "nearest_neighbours_Å": {"Ir–Ir": 2.51, "Ir–In": 2.8, "Ba–Ir": 3.21}, "neighbours": {"Ba": "6 Ir at 3.21 to 3.51 Å, 4 In at 3.47 to 4.04 Å and 3 Ba (1 at 3.80, 1 at 3.86 and 1 at 3.89 Å)", "Ir": "1 Ir at 2.51 Å, 2 In at 2.80 and 2.82 Å and 6 Ba at 3.21 to 3.51 Å", "In": "4 Ir (2 at 2.80 and 2 at 2.82 Å) and 8 Ba at 3.47 to 4.04 Å"}, "lowest_mixture_of_other_formulas": [{"formula": "BaIr2", "space_group": "P4_332", "share_of_atoms": 0.6, "formation_energy_eV_per_atom": -0.362, "structure_is_by_analogy": true}, {"formula": "BaIn", "space_group": "Cmcm", "share_of_atoms": 0.4, "formation_energy_eV_per_atom": -0.579, "structure_is_from": "the Materials Project"}], "energy_above_that_mixture_meV_per_atom": 80}, "repeats": [{"of": "relaxation and ground state", "report": ["VASP relaxed Ba₂Ir₂In again in r²SCAN, from our DFT code's structure but with its own starting spins, with VASP's own PAW files and energies of the elements. Our DFT code's values are in brackets.", "It has space group C2/c, with a = 10.574 Å (10.559 Å), b = 6.420 Å (6.420 Å), c = 8.207 Å (8.214 Å), β = 102.40° (102.41°), and no atom shifted by more than 0.004 Å within the cell.", "Formation energy: −0.369 eV per atom (−0.369).", "Volume: 27.20 Å³ per atom (27.19).", "Gap: 0.00 eV (0.00)."], "run_times": {"this_calculation": ["The learned potential PET-OMat, finite-difference Hessian to precondition DFT's relaxation (10 atoms): 11 s on 4 vCPUs (AMD EPYC)."]}}], "notes_on_the_results": {"notes": ["The relaxed crystal is itself among the listed phases, one from Alexandria.", "No lower state came from starting with parallel spins."]}, "run_times": {"relaxation_and_ground_state": ["The learned potential PET-MAD, first guess at the structure, which DFT may not use (10 atoms): 17 s on 4 vCPUs (AMD EPYC).", "Our DFT code, r²SCAN single point, 2 runs (10 atoms): 15 s (36 k-points, spin-polarised) and 15 s (147 k-points, light settings) on 4 vCPUs (AMD EPYC).", "Our DFT code, r²SCAN single point, 3 runs (10 atoms): from 12 s (300 k-points) to 14 s (147 k-points, spin-polarised, light settings) on 16 vCPUs (AMD EPYC), summing to 38 s.", "Our DFT code, r²SCAN relaxation (10 atoms, 144 k-points, 6 steps): 14 s on 16 vCPUs (AMD EPYC).", "Our DFT code, r²SCAN single point with band energies (10 atoms, 192 k-points, bands at 234 k-points): 10 s on 16 vCPUs (AMD EPYC).", "Our DFT code, r²SCAN single point with density of states (10 atoms, 75 k-points, 600-point k-mesh for the density of states): 16 s on 16 vCPUs (AMD EPYC).", "Our DFT code, r²SCAN+SOC single point with density of states (10 atoms, 75 k-points, 600-point k-mesh for the density of states): 44 s on 16 vCPUs (AMD EPYC).", "Together these used 36 vCPU-minutes."]}}